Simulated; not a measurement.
{"series": "Ions by the loss of NH3 from MH3(NH3), in the gas", "what_changes": "the central atom, M", "about": "These values are gathered from the members' own records, and the series may have further members that aren't given here. A pair of members is compared in the methods that have both. The methods disagree on it if two put it in opposite orders, each by more than any stated margin, and it's otherwise too close to tell if one is within that margin. Signs are counted likewise. A percentage is null where the mean size is within the margin. Agreement between methods doesn't show that they're right.", "quantities": [{"quantity": "the threshold at 0 K of dissociative ionisation, in eV", "methods_and_checks": ["A threshold is the least energy that an electron has to bring for the parts at rest, with no barrier or resonance calculated, and a negative one means that the step gives out energy. Single points in PySCF, in a triple-zeta basis with diffuse functions (quadruple zeta for CCSD(T)), on ωB97X-D3(BJ) structures, with a shared spin–orbit shift and, unless the value is vertical, zero-point energy. A member may never have been made. Each ion has the lowest form that any start reached. Other isomers weren't searched for, and may lie lower. The check that follows covers only the members that are marked as within it. On 16 measured thresholds of dissociative ionisation (of halomethanes, three hydrides and three carbonyls), ωB97M-V is off by a mean of 0.25 eV (2.1%), which passes the limit of 3% that was set beforehand, as do its trends."], "members": [{"member": "e⁻ + BH3(NH3) → BH3⁺ + NH3 + 2 e⁻", "ωB97M-V": 13.01, "PBE0-D3(BJ)": 13.03, "r²SCAN-D4": 12.94, "B2GP-PLYP-D3(BJ)": 12.94, "CCSD(T)": 13.11}, {"member": "e⁻ + AlH3(NH3) → AlH3⁺ + NH3 + 2 e⁻", "ωB97M-V": 11.49, "PBE0-D3(BJ)": 11.39, "r²SCAN-D4": 11.36, "B2GP-PLYP-D3(BJ)": 11.44, "CCSD(T)": 11.59}, {"member": "e⁻ + GaH3(NH3) → GaH3⁺ (as loosely held pieces) + NH3 + 2 e⁻", "note": "GaH3⁺ has 1 stretched or broken Ga–H bond (2.17 Å). Without the long bond, its pieces are GaH2 (Hirshfeld charge +0.82) and H (Hirshfeld charge +0.18). So this value isn't comparable with an intact ion's.", "ωB97M-V": 11.05, "PBE0-D3(BJ)": 10.93, "r²SCAN-D4": 11.04, "B2GP-PLYP-D3(BJ)": 10.96, "CCSD(T)": 11.12}, {"member": "e⁻ + InH3(NH3) → InH3⁺ (as loosely held pieces) + NH3 + 2 e⁻", "note": "InH3⁺ has 1 stretched or broken In–H bond (2.45 Å). Without the long bond, its pieces are InH2 (Hirshfeld charge +0.85) and H (Hirshfeld charge +0.15). So this value isn't comparable with an intact ion's.", "ωB97M-V": 10.36, "PBE0-D3(BJ)": 10.18, "r²SCAN-D4": 10.25, "B2GP-PLYP-D3(BJ)": 10.2, "CCSD(T)": 10.34}], "agreement": {"margin": 0.05, "all methods": {"on_each_member's_sign": {"agree": 4, "disagree": 0}, "on_each_pair's_order": {"agree": 6, "disagree": 0}}, "PBE0-D3(BJ) against ωB97M-V": {"on_each_member's_sign": {"agree": 4, "disagree": 0}, "on_each_pair's_order": {"agree": 6, "disagree": 0}, "mean_difference": -0.095, "mean_absolute_difference_as_percent_of_the_mean_size": 0.9, "mean_absolute_difference_in_changes_between_members_as_percent_of_their_mean_size": 7.4}, "r²SCAN-D4 against ωB97M-V": {"on_each_member's_sign": {"agree": 4, "disagree": 0}, "on_each_pair's_order": {"agree": 6, "disagree": 0}, "mean_difference": -0.08, "mean_absolute_difference_as_percent_of_the_mean_size": 0.7, "mean_absolute_difference_in_changes_between_members_as_percent_of_their_mean_size": 4.8}, "B2GP-PLYP-D3(BJ) against ωB97M-V": {"on_each_member's_sign": {"agree": 4, "disagree": 0}, "on_each_pair's_order": {"agree": 6, "disagree": 0}, "mean_difference": -0.0925, "mean_absolute_difference_as_percent_of_the_mean_size": 0.8, "mean_absolute_difference_in_changes_between_members_as_percent_of_their_mean_size": 4.2}, "CCSD(T) against ωB97M-V": {"on_each_member's_sign": {"agree": 4, "disagree": 0}, "on_each_pair's_order": {"agree": 6, "disagree": 0}, "mean_difference": 0.0625, "mean_absolute_difference_as_percent_of_the_mean_size": 0.6, "mean_absolute_difference_in_changes_between_members_as_percent_of_their_mean_size": 4.6}}}, {"quantity": "the threshold at 0 K of dissociative attachment, with the electron on what remains, in eV", "methods_and_checks": ["A threshold is the least energy that an electron has to bring for the parts at rest, with no barrier or resonance calculated, and a negative one means that the step gives out energy. Single points in PySCF, in a triple-zeta basis with diffuse functions (quadruple zeta for CCSD(T)), on ωB97X-D3(BJ) structures, with a shared spin–orbit shift and, unless the value is vertical, zero-point energy. A member may never have been made. Each ion has the lowest form that any start reached. Other isomers weren't searched for, and may lie lower. Thresholds of attachment aren't checked against measurements."], "members": [{"member": "e⁻ + AlH3(NH3) → AlH3⁻ + NH3", "ωB97M-V": 0.86, "PBE0-D3(BJ)": 0.67, "r²SCAN-D4": 0.62, "B2GP-PLYP-D3(BJ)": 0.84, "CCSD(T)": 0.76}, {"member": "e⁻ + GaH3(NH3) → GaH3⁻ + NH3", "ωB97M-V": 0.55, "PBE0-D3(BJ)": 0.49, "r²SCAN-D4": 0.43, "B2GP-PLYP-D3(BJ)": 0.61, "CCSD(T)": 0.54}, {"member": "e⁻ + InH3(NH3) → InH3⁻ + NH3", "ωB97M-V": 0.2, "PBE0-D3(BJ)": 0.14, "r²SCAN-D4": 0.08, "B2GP-PLYP-D3(BJ)": 0.25, "CCSD(T)": 0.17}], "agreement": {"margin": 0.05, "all methods": {"on_each_member's_sign": {"agree": 3, "disagree": 0}, "on_each_pair's_order": {"agree": 3, "disagree": 0}}, "PBE0-D3(BJ) against ωB97M-V": {"on_each_member's_sign": {"agree": 3, "disagree": 0}, "on_each_pair's_order": {"agree": 3, "disagree": 0}, "mean_difference": -0.103, "mean_absolute_difference_as_percent_of_the_mean_size": 19.3, "mean_absolute_difference_in_changes_between_members_as_percent_of_their_mean_size": 19.7}, "r²SCAN-D4 against ωB97M-V": {"on_each_member's_sign": {"agree": 3, "disagree": 0}, "on_each_pair's_order": {"agree": 3, "disagree": 0}, "mean_difference": -0.16, "mean_absolute_difference_as_percent_of_the_mean_size": 29.8, "mean_absolute_difference_in_changes_between_members_as_percent_of_their_mean_size": 18.2}, "B2GP-PLYP-D3(BJ) against ωB97M-V": {"on_each_member's_sign": {"agree": 3, "disagree": 0}, "on_each_pair's_order": {"agree": 3, "disagree": 0}, "mean_difference": 0.03, "mean_absolute_difference_as_percent_of_the_mean_size": 8.1, "mean_absolute_difference_in_changes_between_members_as_percent_of_their_mean_size": 12.1}, "CCSD(T) against ωB97M-V": {"on_each_member's_sign": {"agree": 3, "disagree": 0}, "on_each_pair's_order": {"agree": 3, "disagree": 0}, "mean_difference": -0.0467, "mean_absolute_difference_as_percent_of_the_mean_size": 8.7, "mean_absolute_difference_in_changes_between_members_as_percent_of_their_mean_size": 13.6}}}]}